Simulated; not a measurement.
{"formula": "BaSnF6", "space_group": "R-3", "property": "refractive index and optical absorption", "method": {"name": "r²SCAN by independent particles, moved to HSE06's gap, without excitons, local fields, phonons or spin–orbit coupling", "program": "dft", "known_error": "In our tests on 54 crystals with direct gaps over 1.2 eV, it missed the refractive index measured below the gap by 3% on average, while Abbe numbers were about a quarter too high, and absorption near the edge was often only half the measured."}, "notes": ["The onsets rest on HSE06's gap, which is too narrow in such halides, and leave out excitons, which lower a real edge and so take back part of that error. In our tests on five, that gap lay from 1.5 eV under the measured edge of absorption to 0.3 above it.", "The remaining notes are on the crystal's structure and ground state.", "The gap of a halide in r²SCAN is typically 25 to 35% too narrow, by our tests."], "values": {"refractive_index_at_long_wavelengths": 1.51, "electronic_permittivity": 2.28, "refractive_index_at_589_nm": 1.52, "refractive_index_at_589_nm_by_polarisation": {"across c": 1.51, "along c": 1.53}, "birefringence_at_long_wavelengths": 0.024, "birefringence_at_589_nm": 0.025, "abbe_number": 92, "onset_of_direct_absorption_at_1_per_μm_eV": 7.97, "onset_above_band_gap_eV": 0.12, "onset_of_direct_absorption_at_10_per_μm_eV": 8.5, "direct_absorption_at_589_nm_per_μm": 0, "efficiency_of_an_ideal_solar_cell_0.5_μm_thick_by_direct_absorption_percent": 0.0}, "structure": {"cell": {"a": 7.405, "c": 7.383}, "sites": [["Ba", "3a", 0, 0, 0], ["Sn", "3b", 0, 0, 0.5], ["F", "18f", 0.0668, 0.2346, 0.6656]], "relaxed_in": "r²SCAN", "starting_structure": "a calculated one from the Materials Project"}, "ground_state": {"method": "r²SCAN", "program": "dft", "energy_above_hull_meV_per_atom": 0, "magnetic_order": "none"}, "notes_on_the_results": {"notes": ["Every transition is moved up by 1.47 eV, which makes the least direct gap 7.85 eV, as in HSE06. That is also its band gap.", "The transition across r²SCAN's least direct gap, at Γ, is forbidden or nearly so: its Kane energy 2|p|²/m is under 0.01 eV. The first transition at that point whose mean Kane energy is 1 eV or more lies 0.11 eV higher.", "Some polarisation reaches 1 per μm at 7.96 eV, and at 8.42 eV all of them do, a spread of 0.46 eV. By axis, it is first reached at 7.96 eV across c and 8.42 eV along c.", "Up to 15 eV, the mean ε₂, smoothed, has peaks of 1.3 at 9.5 eV, 2.8 at 11.8 eV and 3.0 at 12.6 eV."]}, "run_times": {"this_property": ["HSE06 single point (8 atoms, 54 k-points): 11 s on 16 vCPUs (AMD EPYC).", "r²SCAN single point with independent-particle optics, 2 runs (8 atoms, 160 k-points): 6 s (1 k-point for the optics, 23 empty bands) and 6.2 min (33 empty bands) on 4 vCPUs.", "Together these used 28 vCPU-minutes."]}}